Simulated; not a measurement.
{"formula": "PrGaO3", "space_group": "Pnma", "property": "large polarons", "method": {"name": "r²SCAN, by Fröhlich's model and Feynman's solution of it, from the band masses, the Born charges and the vibrations at Γ", "program": "our DFT code", "known_error": "In our tests on six simple semiconductors and halides, the electrons' coupling lay within 20% of the value that follows from measurements in five (listed by Devreese, arXiv:cond-mat/0004497) and was half of it in CuCl (whose measured phonon we took from memory), and holes, edges of d or f bands and compounds of Pb, Bi or Po weren't tested; none of those tests used our PAW files with 4f in the core."}, "notes": ["With 4f held in the core, the band edges are those of the other electrons, and the real crystal may have a 4f level between them.", "Masses are in electron masses, at the polar phonons' energy from each band edge, and α is the Fröhlich coupling. The model leaves out short-range forces, which can trap a carrier whatever its α.", "Here k is in the reciprocal vectors of the cell that is given.", "The remaining notes are on the crystal's structure and ground state.", "Pr is calculated as trivalent, with its 4f electrons held in the core, so their moment and levels are left out. Its PAW file is pslibrary's, regenerated with an added f projector that was set by agreement with VASP.", "Pr's filled 4f level can really lie above the anions' bands, and narrow the gap greatly.", "The gap in r²SCAN is usually too narrow, unless a real 4f level lies inside it."], "caution": "The crystal's structure or ground state is in some doubt; see the notes after the results.", "structure": {"cell": {"a": 5.505, "b": 7.757, "c": 5.477}, "sites": [["Pr", "4c", 0.0358, 0.25, 0.4913], ["Ga", "4a", 0, 0, 0], ["O", "4c", 0.4863, 0.25, 0.5746], ["O", "8d", 0.2178, 0.5403, 0.7187]], "relaxed_in": "r²SCAN", "starting_structure": "a calculated one from the Materials Project"}, "values": {"electron_frohlich_coupling": 1.68, "electron_polaron_binding_meV": 119, "electron_polaron_mass_m_e": 0.65, "hole_frohlich_coupling": 4.45, "hole_polaron_binding_meV": 329, "hole_polaron_mass_m_e": null, "mean_longitudinal_polar_phonon_meV": 69}, "ground_state": {"method": "r²SCAN", "program": "our DFT code", "energy_above_hull_meV_per_atom": 0, "magnetic_order_without_4f_moments": "none"}, "notes_on_the_results": {"notes": ["ε∞ is 4.52 and ε₀ is 21.2, and 1/ε∞ − 1/ε₀, as a mean over directions, is 0.174. The longitudinal polar modes that screen most lie between 62 and 81 meV.", "Electrons, at Γ: the conductivity mass is 0.47, and α uses ⟨√m⟩² = 0.47. Summed over the polar modes, α is 1.68, and with a mean phonon of 69 meV the length √(ħ/2mω) is 10.8 Å. The polaron is bound by 119 meV, and its mass is 0.65.", "Holes, at the zone-boundary point k = (0.5, 0, 0.5): the conductivity mass is 3.3, and α uses ⟨√m⟩² = 3.3, over 2 bands. Summed over the polar modes, α is 4.45, and with a mean phonon of 69 meV the length √(ħ/2mω) is 4.1 Å. The polaron is bound by 329 meV, and its mass is 11. The bands' mixing, which is left out, would make the polaron heavier. By direction and band, the masses run from about 1.5 to 9.7 or more, so one mass stands for them only roughly. So heavy a carrier, with so short a length, may really be a small polaron, which this model doesn't describe. The band is no ellipsoid, and by a rough estimate its warping could change the polaron's mass by over a fifth. So the polaron's mass counts as no value. Another valley at a point near k = (0, 0.17, 0), 0.07 eV further from the gap, is left out. By another interpolation of the bands, summed over the whole zone with any other valleys, the conductivity mass is about 2.7 instead.", "Each band within 0.12 eV of an edge is calculated out to 0.4 Å⁻¹ from it, and interpolated smoothly between the calculated directions. The conductivity mass is from the carriers' mean squared speed in those bands, by Boltzmann's weights. Their kT is set to two fifths of the phonons' energy, so that a parabolic band's current would be carried at that energy.", "For the coupling and the range of masses, a band is taken as a parabola in each direction, which understates α and the polaron's mass where it flattens further out. Where it doesn't reach the phonons' energy, the parabola is fitted where it comes nearest to that, and is rough. In the coupling, a split-off band counts by its Boltzmann factor at 300 K, or is left out if it's over 0.04 eV away and flat in some direction. A polaron's mass is the conductivity mass times the factor that Feynman's whole solution gives for the ellipsoid that best fits its band.", "The remaining notes are on the crystal's structure and ground state.", "Only estimates put some other structures of this formula higher, so one may still be lower. They rest partly on a stored DFT result in VASP's r²SCAN, shifted by a fit to the scale of our DFT code's r²SCAN, and partly on structures that a learned potential relaxed, and DFT didn't."]}, "run_times": {"this_property": ["Our DFT code, r²SCAN DFPT Γ-point phonons, permittivity and Born charges with their ground state (20 atoms, 36 k-points, 144-point k-mesh for the field's response in a reduced basis): 5.3 min on 16 vCPUs (Intel Xeon).", "Our DFT code, r²SCAN single point with band energies, 2 runs (20 atoms, 36 k-points, bands at 56 k-points): 9 s each on 16 vCPUs (AMD EPYC).", "Our DFT code, r²SCAN single point with band energies, 3 runs (20 atoms, 36 k-points): from 13 s (bands at 21 k-points) to 13 s (bands at 32 k-points) on 4 vCPUs (AMD EPYC), summing to 39 s.", "Together these used 92 vCPU-minutes."]}}